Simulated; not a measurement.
{"material": "amorphous SiO₂/largely crystalline HfO₂ with an oxide layer of 75% Be and 25% Th", "family": "dipole layers between amorphous silica and largely crystalline hafnia", "design": {"dopant": "Be", "codopant": "Th", "share": 25}, "added_cations_1e14_per_cm2": {"Be": 5.44, "Th": 1.81}, "method": "Learned potentials made this structure. NEP89 quenched the two films, and PET-MAD relaxed them, and then, with every mass set to 25 u, melted the middle of the stack at 5000 K, held it at 3200 K for 4.5 ps, cooled it to 1400 K in 9 ps and then to 100 K, and relaxed it. r²SCAN at 500 eV (PAW, Γ point, dipole correction) then relaxed it for up to 12 steps, towards 0.12 eV/Å. Atoms tagged 0 stayed where the potentials put them, and those tagged 2 moved as one body. The undoped stacks' and crystalline oxides' values were calculated beforehand in the DFT code, with the same PAW files. A threshold shift is the vacuum step of a blank, which is the same stack with a layer of HfO₂, less this stack's.", "check_against_measurements": "This method missed its check: for six elements, differences between mean shifts were 0.32 V off, where 0.25 was allowed and predicting no change gives 0.44. That supports a large change's direction, and not its size. The other quantities are unchecked. No measured shift was compared for Be. No measured shift was compared for Th.", "limits": "There is no silicon channel, gate metal or fixed charge, and the layer was put at the interface by hand. The potentials have no explicit long-range electrostatics. PET-MAD's energies favour large dipoles more than r²SCAN's do, so it probably exaggerates differences between layers. The slab's free faces can set its gap. The melt's height is fixed by an assumed volume for each oxide, which the added thickness mostly repeats.", "note": "This is one small glass. Its step scatters from glass to glass by 0.6 to 1.2 V, depending on the layer, so only the mean of many is a prediction. A state's shares are as the DFT code divides it among the atoms, and another division would give other shares.", "zero_of_the_shifts": "The blank only adds HfO₂ to HfO₂, which should shift nothing, yet its vacuum step lies 0.26 ± 0.05 V from that of the stack with no layer, for an unknown cause. So the zero of these shifts is unsure by about that much, and those from the blank were mostly more negative than the measured ones. This layer's mean shift is negative from the blank and positive from the stack with no layer, so the calculation doesn't show which way it moves a threshold.", "threshold_shift_of_all_cells_V": {"mean": -0.109, "standard_error": 0.065, "cells": 127, "mean_from_the_stack_with_no_layer": 0.157}, "r2SCAN": {"vacuum_step_hafnia_less_silica_eV": -1.106, "slab_gap_eV": 4.183, "highest_filled_state_shares": {"O": 0.95, "Si": 0.0, "Hf": 0.05, "Be": 0.0, "Th": 0.0}, "lowest_empty_state_shares": {"O": 0.38, "Si": 0.0, "Hf": 0.58, "Be": 0.0, "Th": 0.04}, "threshold_shift_V": -0.282, "largest_force_left_eV_per_angstrom": 0.643, "dopants": {"Be": {"effective_coordination_number": 3.37, "oxygen_bond_angstrom": 1.604, "share_of_its_oxygens_on_Si": 0.41, "share_of_its_oxygens_on_Hf": 0.71}, "Th": {"effective_coordination_number": 4.24, "oxygen_bond_angstrom": 2.269, "share_of_its_oxygens_on_Si": 0.25, "share_of_its_oxygens_on_Hf": 0.75}}, "Si_O_Si_bridges": 42, "oxygens_on_one_Si": 12, "O_O_bonds": 0}, "structure_from_the_learned_potentials": {"cell_angstrom": [10.5, 10.5, 28.0], "elements": "O O O Si O O Si Si O O O O O O Si O O Si Si O O O Si O O Si Si Si Si O O O Si Si O O O O O O O O O Si O Si O O O O O O Si Si Si O Si O Si O Si O O Si O Si Si O O O O O O O Hf O O O Hf O O O Hf O O O O Hf Hf Hf O Hf Hf Hf O Hf Hf O Hf O Hf Hf O O O Hf Hf O O O O O Hf O O O Hf O O O Hf Hf O Hf O Hf Hf O O O O O O O O O Hf O O O O O O O O O Be Be O Th Be O O Be O O Be O O Th Be O", "tags": "001010111011001110000110000011110101011110001100110011000111111100001100212122211211121222112121112111212212211112122212222121111112221122221212111111111111111111", "positions_angstrom": [[1.993, 1.491, 8.818], [4.124, 2.274, 7.421], [1.368, 6.679, 13.758], [9.264, 4.665, 5.896], [8.849, 8.794, 9.923], [5.684, 2.677, 5.389], [4.472, 9.98, 9.435], [2.471, 5.068, 10.276], [8.224, 0.668, 10.346], [8.797, 4.752, 7.451], [8.206, 6.516, 10.993], [9.252, 6.721, 14.366], [2.145, 7.383, 7.881], [10.11, 0.345, 8.573], [6.936, 5.491, 11.02], [1.012, 8.142, 10.128], [3.165, 3.688, 9.687], [0.971, 0.713, 7.81], [4.201, 2.12, 5.815], [4.209, 0.537, 5.453], [8.827, 8.846, 5.906], [4.184, 2.55, 12.262], [8.732, 10.22, 9.165], [0.707, 1.694, 6.528], [6.186, 9.282, 5.886], [2.077, 8.446, 6.648], [9.853, 7.606, 6.216], [4.667, 9.713, 6.274], [5.334, 1.628, 11.604], [0.468, 0.236, 16.187], [6.83, 4.74, 12.455], [6.93, 4.781, 9.481], [0.854, 7.152, 8.846], [8.263, 2.218, 10.842], [7.365, 2.613, 7.52], [3.515, 6.267, 9.904], [4.688, 10.034, 7.862], [2.914, 9.766, 9.782], [9.337, 4.296, 15.403], [1.091, 5.653, 9.558], [1.5, 9.915, 12.052], [10.065, 7.369, 7.842], [2.804, 2.816, 5.242], [7.881, 3.848, 8.438], [4.938, 0.802, 10.233], [6.566, 9.677, 13.255], [1.689, 9.894, 7.253], [1.978, 3.761, 7.519], [3.966, 6.459, 13.626], [3.411, 8.107, 11.684], [3.549, 8.567, 5.973], [7.71, 10.076, 7.909], [2.127, 8.992, 10.936], [9.539, 5.832, 15.67], [2.926, 2.761, 8.388], [8.186, 3.61, 5.223], [1.425, 3.113, 6.134], [5.18, 8.57, 9.856], [8.56, 8.049, 11.324], [5.661, 6.491, 11.222], [4.476, 7.327, 10.613], [9.285, 2.547, 11.995], [5.712, 0.468, 12.721], [10.472, 7.526, 13.639], [9.304, 6.249, 5.48], [7.235, 2.443, 5.898], [7.643, 9.903, 6.299], [7.726, 0.898, 5.607], [8.76, 3.088, 9.561], [2.739, 0.95, 15.209], [0.268, 4.088, 5.563], [0.856, 7.983, 5.665], [8.379, 4.805, 22.724], [9.712, 8.378, 19.147], [1.835, 3.052, 22.348], [7.087, 1.285, 18.498], [8.377, 1.306, 22.72], [0.364, 10.054, 20.963], [9.75, 8.303, 21.249], [3.48, 9.035, 16.595], [7.416, 8.851, 12.176], [0.362, 3.055, 20.961], [4.303, 10.182, 15.217], [2.903, 4.362, 14.463], [9.445, 4.739, 19.004], [3.086, 10.06, 20.765], [6.661, 8.368, 18.505], [1.836, 10.053, 22.35], [1.836, 6.552, 22.344], [7.086, 6.553, 22.352], [3.654, 3.373, 17.22], [1.378, 0.175, 13.865], [4.502, 8.305, 21.246], [7.724, 9.929, 18.809], [3.13, 8.305, 22.716], [3.743, 10.201, 18.429], [3.251, 6.518, 18.637], [6.149, 5.871, 16.094], [7.083, 3.053, 22.349], [0.335, 8.809, 14.599], [8.504, 2.8, 18.611], [2.291, 4.381, 16.34], [0.687, 1.304, 22.776], [5.32, 8.815, 13.893], [3.13, 4.803, 22.715], [9.75, 1.303, 21.249], [8.972, 0.464, 15.521], [5.939, 8.307, 22.777], [5.612, 3.052, 20.958], [5.06, 0.441, 16.896], [9.692, 1.064, 19.098], [10.031, 1.03, 13.925], [0.261, 9.994, 18.102], [3.088, 6.555, 20.76], [4.685, 5.291, 19.006], [5.614, 6.555, 20.962], [4.497, 1.303, 21.249], [0.689, 4.806, 22.774], [7.412, 10.211, 14.53], [8.338, 10.054, 20.765], [7.085, 10.054, 22.349], [9.748, 4.804, 21.249], [8.38, 8.303, 22.722], [5.402, 2.451, 17.454], [0.689, 8.301, 22.775], [2.046, 7.773, 15.71], [10.418, 6.496, 18.364], [0.969, 2.827, 16.372], [6.867, 3.798, 18.106], [8.871, 9.787, 17.17], [5.771, 2.906, 15.537], [8.336, 6.554, 20.766], [0.364, 6.553, 20.955], [5.938, 4.803, 22.773], [1.593, 5.434, 18.547], [8.904, 2.14, 16.615], [4.501, 4.803, 21.244], [5.936, 1.303, 22.775], [3.083, 3.049, 20.762], [3.129, 1.305, 22.724], [4.523, 1.34, 19.157], [8.334, 3.057, 20.765], [4.067, 8.311, 19.136], [5.616, 10.054, 20.956], [1.496, 2.102, 12.871], [0.594, 6.044, 16.245], [10.432, 2.135, 12.811], [9.989, 3.104, 16.031], [9.904, 8.014, 12.232], [5.474, 4.722, 14.299], [2.689, 3.059, 12.45], [2.002, 0.566, 18.011], [2.882, 8.99, 14.19], [2.608, 5.598, 13.365], [2.395, 4.696, 11.892], [1.22, 8.167, 17.619], [1.645, 1.324, 16.499], [8.828, 6.468, 17.015], [3.179, 6.326, 16.567], [6.733, 6.149, 18.135], [3.942, 7.987, 13.35], [6.688, 2.438, 11.242]]}, "structure_after_r2SCAN": {"cell_angstrom": [10.5, 10.5, 28.0], "elements": "O O O Si O O Si Si O O O O O O Si O O Si Si O O O Si O O Si Si Si Si O O O Si Si O O O O O O O O O Si O Si O O O O O O Si Si Si O Si O Si O Si O O Si O Si Si O O O O O O O Hf O O O Hf O O O Hf O O O O Hf Hf Hf O Hf Hf Hf O Hf Hf O Hf O Hf Hf O O O Hf Hf O O O O O Hf O O O Hf O O O Hf Hf O Hf O Hf Hf O O O O O O O O O Hf O O O O O O O O O Be Be O Th Be O O Be O O Be O O Th Be O", "tags": "001010111011001110000110000011110101011110001100110011000111111100001100212122211211121222112121112111212212211112122212222121111112221122221212111111111111111111", "positions_angstrom": [[1.993, 1.491, 8.818], [4.124, 2.274, 7.421], [1.368, 6.663, 13.537], [9.264, 4.665, 5.896], [8.911, 8.72, 9.765], [5.684, 2.677, 5.389], [4.55, 9.946, 9.442], [2.534, 5.085, 10.184], [8.305, 0.612, 10.354], [8.797, 4.752, 7.451], [8.14, 6.419, 10.728], [9.386, 6.382, 14.229], [2.145, 7.383, 7.881], [10.11, 0.345, 8.573], [6.891, 5.403, 10.926], [1.02, 8.154, 10.093], [3.205, 3.669, 9.675], [0.971, 0.713, 7.81], [4.201, 2.12, 5.815], [4.209, 0.537, 5.453], [8.827, 8.846, 5.906], [4.421, 2.513, 12.43], [8.756, 10.191, 9.136], [0.707, 1.694, 6.528], [6.186, 9.282, 5.886], [2.077, 8.446, 6.648], [9.853, 7.606, 6.216], [4.667, 9.713, 6.274], [5.473, 1.505, 11.716], [0.877, -0.154, 15.98], [6.915, 4.652, 12.349], [6.81, 4.681, 9.412], [0.854, 7.152, 8.846], [8.4, 2.155, 10.868], [7.365, 2.613, 7.52], [3.597, 6.226, 9.654], [4.688, 10.034, 7.862], [2.993, 9.756, 9.79], [9.799, 3.827, 15.012], [1.117, 5.656, 9.529], [1.514, 9.865, 11.977], [10.065, 7.369, 7.842], [2.804, 2.816, 5.242], [7.881, 3.848, 8.438], [5.066, 0.706, 10.328], [6.648, 9.4, 13.075], [1.689, 9.894, 7.253], [1.978, 3.761, 7.519], [3.764, 6.483, 13.809], [3.415, 7.959, 11.565], [3.549, 8.567, 5.973], [7.71, 10.076, 7.909], [2.165, 8.949, 10.887], [9.877, 5.363, 15.379], [2.926, 2.761, 8.388], [8.186, 3.61, 5.223], [1.425, 3.113, 6.134], [5.237, 8.504, 9.799], [8.547, 7.919, 11.098], [5.591, 6.365, 11.215], [4.503, 7.238, 10.477], [9.546, 2.491, 11.891], [5.727, 0.275, 12.834], [10.423, 7.407, 13.491], [9.304, 6.249, 5.48], [7.235, 2.443, 5.898], [7.643, 9.903, 6.299], [7.726, 0.898, 5.607], [8.735, 3.096, 9.582], [3.062, 0.79, 15.098], [0.268, 4.088, 5.563], [0.856, 7.983, 5.665], [8.771, 4.267, 22.401], [10.09, 7.825, 18.844], [2.227, 2.514, 22.025], [7.456, 0.8, 18.213], [8.769, 0.768, 22.397], [0.755, 9.516, 20.64], [10.142, 7.765, 20.926], [3.843, 8.631, 16.25], [7.357, 8.749, 11.821], [0.753, 2.517, 20.638], [4.561, 9.98, 14.931], [2.993, 4.057, 14.153], [9.871, 4.192, 18.723], [3.478, 9.522, 20.442], [7.028, 7.907, 18.178], [2.228, 9.515, 22.027], [2.228, 6.014, 22.021], [7.478, 6.015, 22.029], [4.004, 2.938, 16.902], [1.578, 0.074, 13.817], [4.894, 7.767, 20.924], [8.109, 9.45, 18.504], [3.522, 7.767, 22.393], [4.138, 9.669, 18.105], [3.592, 6.044, 18.334], [6.458, 5.381, 15.877], [7.474, 2.515, 22.026], [0.102, 8.789, 14.349], [8.928, 2.281, 18.25], [2.544, 3.92, 16.201], [1.079, 0.766, 22.453], [5.419, 8.48, 13.625], [3.522, 4.265, 22.392], [10.141, 0.765, 20.926], [9.316, -0.189, 15.209], [6.33, 7.769, 22.454], [6.004, 2.514, 20.636], [5.438, -0.002, 16.607], [10.065, 0.52, 18.793], [10.215, 0.958, 13.83], [0.683, 9.445, 17.83], [3.48, 6.017, 20.438], [5.035, 4.789, 18.692], [6.006, 6.017, 20.639], [4.889, 0.765, 20.926], [1.081, 4.268, 22.451], [7.618, 9.751, 14.308], [8.729, 9.516, 20.442], [7.477, 9.516, 22.026], [10.14, 4.266, 20.926], [8.772, 7.765, 22.399], [5.77, 1.996, 17.226], [1.081, 7.763, 22.452], [2.538, 7.258, 15.335], [10.8, 5.982, 18.063], [1.231, 2.39, 16.247], [7.269, 3.315, 17.821], [9.286, 9.242, 16.92], [6.077, 2.449, 15.286], [8.728, 6.016, 20.443], [0.756, 6.015, 20.632], [6.33, 4.265, 22.45], [1.971, 4.846, 18.159], [9.229, 1.588, 16.304], [4.893, 4.265, 20.922], [6.328, 0.765, 22.452], [3.475, 2.511, 20.439], [3.52, 0.767, 22.402], [4.889, 0.832, 18.845], [8.726, 2.519, 20.442], [4.486, 7.784, 18.816], [6.008, 9.516, 20.633], [1.711, 2.004, 12.904], [0.936, 5.677, 15.921], [10.649, 2.04, 12.759], [10.28, 2.533, 15.652], [9.81, 7.81, 12.075], [5.631, 4.269, 14.199], [2.919, 2.999, 12.883], [2.39, 0.074, 17.821], [2.957, 8.927, 13.972], [2.599, 5.538, 13.188], [2.541, 4.864, 11.785], [1.717, 7.617, 17.479], [1.983, 0.937, 16.411], [9.181, 5.864, 16.79], [3.573, 5.814, 16.317], [7.095, 5.66, 17.935], [3.955, 7.891, 13.173], [6.862, 2.265, 11.447]]}, "run_times": ["melt and quench of 2 cells with the learned potential PET-MAD, 64 runs (162 atoms): 2,350 to 7,315 s each on 4 vCPUs (AMD EPYC, Intel Xeon).", "r²SCAN relaxation, 128 runs (162 atoms): 141 to 1,270 s each on 16 vCPUs (AMD EPYC, Intel Xeon).", "HSE06 single point, 4 runs (162 atoms): 645 to 1,052 s each on 16 vCPUs (AMD EPYC, Intel Xeon)."]}